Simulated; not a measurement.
{"material": "amorphous SiO₂/largely crystalline HfO₂ with an oxide layer of Sm, at 10.9×10¹⁴ cations/cm²", "family": "thinner and thicker dipole layers between amorphous silica and largely crystalline hafnia", "design": {"dopant": "Sm", "codopant": null, "share": 50, "cations": 12}, "added_cations_1e14_per_cm2": {"Sm": 10.88}, "method": "Learned potentials made this structure. NEP89 quenched the two films, and PET-MAD relaxed them, and then, with every mass set to 25 u, melted the middle of the stack at 5000 K, held it at 3200 K for 4.5 ps, cooled it to 1400 K in 9 ps and then to 100 K, and relaxed it. r²SCAN in our DFT code at 500 eV (PAW, Γ point, dipole correction) then relaxed it for up to 12 steps, towards 0.12 eV/Å. Atoms tagged 0 stayed where the potentials put them, and those tagged 2 moved as one body. The undoped stacks' and crystalline oxides' values were calculated beforehand in our DFT code, with the same PAW files. A threshold shift is the vacuum step of a blank, which is the same stack with a layer of HfO₂, less this stack's. The learned potential is poor for open 4f shells, so it melted Y in place of Sm, and only the DFT relaxation tells the two apart. There Sm is trivalent, with its 4f electrons held in the core, so their levels are left out of the gap. The blank's layer has as many cations as this one. What HSE06 adds to the blank is taken from a blank with eight. No cell was tested for whether bonds still join the silica to the hafnia.", "check_against_measurements": "At this dose the method failed its check. With La, Al and Y, mean shifts from the blank were 0.37 V off, where predicting no shift gives 0.29, though the three came out in the measured order. From the stack with no layer, which wasn't the check's zero, they were 0.20 V off. The measured values were interpolated or scaled from other doses, and the other elements and quantities are unchecked at this one. No measured shift was compared for Sm.", "limits": "There is no silicon channel, gate metal or fixed charge, and the layer was put at the interface by hand. The potentials have no explicit long-range electrostatics. PET-MAD's energies favour large dipoles more than r²SCAN's do, so it probably exaggerates differences between layers. The slab's free faces can set its gap. The melt's height is fixed by an assumed volume for each oxide, which the added thickness mostly repeats.", "note": "This is one small glass. Its step scatters from glass to glass by 0.6 to 1.2 V, depending on the layer, so only the mean of many is a prediction. A state's shares are as our DFT code divides it among the atoms, and another division would give other shares.", "caution": "Some of these results are doubtful; see the notes after them.", "zero_of_the_shifts": "The blank only adds HfO₂ to HfO₂, which should shift nothing, yet its vacuum step lies 0.41 ± 0.05 V from that of the stack with no layer, for an unknown cause. So the zero of these shifts is unsure by about that much, and those from the blank were mostly more negative than the measured ones.", "threshold_shift_of_all_cells_V": {"mean": -0.687, "standard_error": 0.083, "cells": 125, "mean_from_the_stack_with_no_layer": -0.275}, "r2SCAN": {"vacuum_step_hafnia_less_silica_eV": -1.543, "slab_gap_eV": 4.265, "highest_filled_state_shares": {"O": 0.94, "Si": 0.0, "Hf": 0.01, "Sm": 0.04}, "lowest_empty_state_shares": {"O": 0.44, "Si": 0.02, "Hf": 0.41, "Sm": 0.13}, "threshold_shift_V": 0.398, "largest_force_left_eV_per_angstrom": 0.153, "dopants": {"Sm": {"effective_coordination_number": 5.3, "oxygen_bond_angstrom": 2.315, "share_of_its_oxygens_on_Si": 0.29, "share_of_its_oxygens_on_Hf": 0.71}}, "Si_O_Si_bridges": 42, "oxygens_on_one_Si": 12, "O_O_bonds": 0}, "structure_from_the_learned_potentials": {"cell_angstrom": [10.5, 10.5, 31.0], "elements": "O Si Si O O Si Si O O Si O O Si O O O O O Si O O O O O O O O O Si O O Si O O O Si Si O O O Si O O O Si O O Si O O Si Si Si O Si O O O O Si O O Si Si Si O Si Si O O O O O O Hf O Hf Hf O O O O Hf Hf O Hf O O O O O O Hf Hf O O Hf Hf O O Hf O O Hf Hf O O O O Hf Hf O O Hf O O Hf O O O O O Hf O O Hf O Hf O Hf O O O O Hf O O O Hf O O O O Hf Sm O Sm O Sm O O O Sm Sm Sm O O Sm Sm Sm O O O Sm O O O Sm O O O O Sm O", "tags": "011101000001011010001111010101010000000011110111101000111001010111011001112211222121221112221211221122122221111211211122121212111222221211221121111111111111111111111111111111", "positions_angstrom": [[0.079, 10.281, 7.799], [8.819, 3.34, 11.626], [8.969, 6.446, 12.407], [1.038, 3.645, 9.93], [1.404, 2.57, 7.595], [6.701, 3.383, 9.341], [5.028, 10.358, 7.163], [2.867, 2.865, 5.485], [10.083, 4.404, 7.819], [9.795, 4.608, 6.207], [2.537, 8.238, 8.567], [8.097, 2.974, 10.179], [1.362, 2.436, 5.974], [9.167, 9.754, 11.927], [4.05, 9.012, 10.823], [9.0, 10.304, 5.64], [8.281, 7.41, 11.314], [5.268, 10.115, 8.742], [1.043, 3.939, 8.395], [8.203, 4.44, 5.856], [8.602, 9.217, 9.39], [5.698, 6.045, 11.758], [9.642, 9.021, 15.519], [0.65, 9.0, 10.259], [4.459, 1.349, 6.86], [1.237, 0.045, 12.292], [0.972, 0.906, 5.583], [2.539, 7.248, 12.855], [0.024, 10.211, 6.162], [1.697, 4.804, 12.211], [4.045, 9.175, 6.63], [4.482, 2.388, 11.736], [6.815, 3.069, 7.639], [0.403, 8.743, 5.64], [2.076, 5.134, 8.0], [9.358, 0.05, 8.851], [3.682, 5.298, 8.222], [0.218, 3.483, 5.447], [10.279, 6.094, 5.758], [7.656, 1.917, 5.52], [5.57, 6.076, 10.169], [0.016, 6.772, 12.659], [10.396, 2.892, 12.0], [2.829, 2.572, 11.519], [0.621, 7.326, 6.38], [4.076, 5.496, 9.774], [4.78, 0.923, 12.4], [5.396, 9.075, 10.011], [6.632, 9.542, 11.036], [2.228, 7.192, 6.17], [0.109, 10.203, 11.239], [4.264, 2.882, 6.331], [7.805, 0.562, 6.385], [8.265, 0.832, 7.93], [9.431, 0.046, 15.976], [5.452, 2.754, 10.38], [6.57, 4.998, 9.434], [6.435, 10.212, 6.381], [4.238, 3.925, 7.588], [1.478, 6.406, 11.99], [4.31, 6.599, 7.469], [1.351, 6.619, 10.369], [3.308, 7.849, 7.179], [1.413, 3.412, 11.454], [1.142, 7.816, 9.271], [10.052, 0.802, 10.122], [7.058, 3.302, 6.068], [8.138, 8.963, 10.926], [2.405, 4.638, 14.993], [5.545, 3.432, 5.452], [0.199, 7.421, 7.965], [8.746, 4.967, 11.762], [9.754, 7.317, 21.632], [9.738, 9.36, 19.708], [4.166, 3.768, 24.027], [0.284, 3.771, 25.502], [3.787, 8.954, 21.268], [2.626, 7.542, 18.48], [5.581, 5.523, 23.545], [3.052, 5.518, 23.739], [2.726, 0.267, 25.55], [1.322, 0.397, 20.648], [6.829, 2.017, 25.128], [5.401, 5.424, 21.312], [8.303, 5.518, 23.74], [6.83, 9.016, 25.128], [7.098, 7.223, 17.273], [4.325, 2.326, 19.528], [4.291, 0.361, 17.224], [7.975, 7.266, 25.552], [5.535, 3.771, 25.5], [5.579, 2.021, 23.542], [4.057, 3.534, 15.108], [1.581, 9.015, 25.129], [6.682, 3.805, 21.449], [4.2, 3.755, 17.256], [1.58, 5.517, 25.13], [4.167, 7.268, 24.029], [0.406, 0.887, 16.121], [6.699, 0.528, 17.993], [1.58, 2.017, 25.128], [0.284, 0.271, 25.501], [5.74, 2.308, 15.595], [9.418, 3.768, 24.028], [9.416, 7.269, 24.028], [0.284, 7.272, 25.504], [0.33, 2.022, 23.544], [6.874, 3.486, 18.383], [9.594, 0.289, 21.977], [8.047, 0.194, 19.41], [0.317, 5.404, 17.831], [3.053, 9.017, 23.74], [9.564, 3.674, 21.843], [5.416, 2.003, 17.639], [7.976, 0.266, 25.55], [6.816, 5.892, 19.933], [8.069, 3.548, 20.023], [9.506, 4.988, 19.511], [2.725, 7.265, 25.552], [3.052, 2.019, 23.739], [7.05, 8.999, 19.629], [8.302, 9.018, 23.74], [2.912, 3.832, 19.19], [2.726, 3.767, 25.553], [1.875, 9.276, 17.821], [9.416, 0.269, 24.027], [4.32, 0.332, 21.855], [5.313, 2.115, 21.37], [7.039, 1.546, 20.52], [4.165, 0.268, 24.027], [5.534, 0.272, 25.5], [0.331, 5.522, 23.545], [8.302, 2.019, 23.738], [5.534, 7.271, 25.503], [0.245, 9.158, 21.41], [0.331, 9.021, 23.544], [4.281, 5.302, 19.571], [5.112, 5.383, 15.027], [6.831, 5.517, 25.129], [5.581, 9.021, 23.545], [4.249, 7.248, 17.276], [1.735, 5.797, 19.407], [7.976, 3.767, 25.552], [0.252, 1.975, 21.402], [6.675, 1.377, 13.87], [4.904, 3.342, 13.062], [6.469, 4.977, 13.305], [9.965, 4.888, 16.114], [2.609, 10.461, 15.974], [3.44, 8.991, 14.716], [9.805, 7.103, 17.896], [4.222, 3.799, 21.896], [3.138, 9.54, 12.574], [3.196, 6.746, 15.143], [5.735, 5.497, 17.835], [1.422, 3.502, 17.774], [5.841, 7.561, 9.553], [8.452, 7.312, 19.538], [0.457, 5.359, 21.254], [8.877, 7.09, 15.914], [1.604, 3.376, 20.709], [9.106, 0.075, 17.6], [2.747, 2.0, 15.143], [0.882, 3.171, 15.597], [1.772, 6.583, 16.903], [8.158, 6.424, 13.82], [4.197, 8.7, 19.421], [0.568, 0.316, 18.54], [7.793, 2.904, 12.831], [9.524, 1.915, 19.718], [4.449, 7.201, 21.905], [8.334, 0.791, 15.066], [5.671, 9.026, 17.848], [1.978, 8.24, 20.84]]}, "structure_after_r2SCAN": {"cell_angstrom": [10.5, 10.5, 31.0], "elements": "O Si Si O O Si Si O O Si O O Si O O O O O Si O O O O O O O O O Si O O Si O O O Si Si O O O Si O O O Si O O Si O O Si Si Si O Si O O O O Si O O Si Si Si O Si Si O O O O O O Hf O Hf Hf O O O O Hf Hf O Hf O O O O O O Hf Hf O O Hf Hf O O Hf O O Hf Hf O O O O Hf Hf O O Hf O O Hf O O O O O Hf O O Hf O Hf O Hf O O O O Hf O O O Hf O O O O Hf Sm O Sm O Sm O O O Sm Sm Sm O O Sm Sm Sm O O O Sm O O O Sm O O O O Sm O", "tags": "011101000001011010001111010101010000000011110111101000111001010111011001112211222121221112221211221122122221111211211122121212111222221211221121111111111111111111111111111111", "positions_angstrom": [[0.079, 10.281, 7.799], [8.828, 3.25, 11.558], [8.949, 6.387, 12.23], [0.841, 3.612, 9.906], [1.404, 2.57, 7.595], [6.727, 3.364, 9.29], [5.028, 10.358, 7.163], [2.867, 2.865, 5.485], [10.083, 4.404, 7.819], [9.795, 4.608, 6.207], [2.537, 8.238, 8.567], [8.11, 2.898, 10.118], [1.362, 2.436, 5.974], [9.139, 9.604, 11.881], [4.1, 8.731, 10.664], [9.0, 10.304, 5.64], [8.355, 7.287, 11.044], [5.268, 10.115, 8.742], [1.043, 3.939, 8.395], [8.203, 4.44, 5.856], [8.629, 9.188, 9.316], [5.751, 6.074, 11.705], [10.078, 9.064, 15.107], [0.75, 9.01, 10.305], [4.459, 1.349, 6.86], [1.108, 0.11, 12.353], [0.972, 0.906, 5.583], [2.478, 7.244, 12.645], [0.024, 10.211, 6.162], [1.707, 4.755, 12.079], [4.045, 9.175, 6.63], [4.423, 2.355, 11.472], [6.815, 3.069, 7.639], [0.403, 8.743, 5.64], [2.076, 5.134, 8.0], [9.358, 0.05, 8.851], [3.682, 5.298, 8.222], [0.218, 3.483, 5.447], [10.279, 6.094, 5.758], [7.656, 1.917, 5.52], [5.634, 6.071, 10.118], [-0.014, 6.672, 12.58], [10.416, 2.854, 12.058], [2.779, 2.527, 11.254], [0.621, 7.326, 6.38], [4.121, 5.499, 9.757], [4.684, 0.85, 12.014], [5.451, 8.981, 9.919], [6.648, 9.453, 10.992], [2.228, 7.192, 6.17], [0.058, 10.163, 11.268], [4.264, 2.882, 6.331], [7.805, 0.562, 6.385], [8.265, 0.832, 7.93], [9.449, -0.024, 15.566], [5.434, 2.724, 10.186], [6.633, 4.971, 9.428], [6.435, 10.212, 6.381], [4.238, 3.925, 7.588], [1.426, 6.348, 11.863], [4.31, 6.599, 7.469], [1.26, 6.556, 10.261], [3.308, 7.849, 7.179], [1.382, 3.358, 11.364], [1.136, 7.824, 9.25], [10.007, 0.769, 10.157], [7.058, 3.302, 6.068], [8.145, 8.859, 10.823], [2.322, 4.592, 14.665], [5.545, 3.432, 5.452], [0.199, 7.421, 7.965], [8.762, 4.868, 11.692], [9.503, 7.293, 21.269], [9.533, 9.385, 19.32], [3.897, 3.713, 23.615], [0.015, 3.716, 25.089], [3.498, 8.895, 20.866], [2.336, 7.542, 18.102], [5.312, 5.468, 23.132], [2.783, 5.462, 23.327], [2.457, 0.211, 25.137], [1.152, 0.332, 20.383], [6.56, 1.962, 24.715], [5.186, 5.334, 20.924], [8.034, 5.463, 23.327], [6.561, 8.961, 24.715], [7.053, 7.24, 16.927], [4.132, 2.233, 19.152], [4.053, 0.411, 16.872], [7.706, 7.211, 25.139], [5.266, 3.716, 25.087], [5.31, 1.966, 23.13], [3.905, 3.418, 14.816], [1.312, 8.96, 24.717], [6.431, 3.688, 21.123], [3.974, 3.617, 16.908], [1.311, 5.462, 24.718], [3.898, 7.213, 23.616], [0.221, 1.049, 15.693], [6.621, 0.498, 17.443], [1.311, 1.962, 24.715], [0.016, 0.215, 25.088], [5.634, 2.271, 15.281], [9.148, 3.713, 23.615], [9.148, 7.214, 23.615], [0.015, 7.217, 25.091], [0.061, 1.966, 23.132], [6.721, 3.427, 17.979], [9.331, 0.254, 21.568], [7.884, 0.182, 18.943], [0.182, 5.235, 17.445], [2.784, 8.962, 23.327], [9.325, 3.633, 21.443], [5.281, 1.95, 17.333], [7.707, 0.211, 25.138], [6.733, 5.678, 19.636], [7.821, 3.557, 19.669], [9.364, 4.866, 19.065], [2.456, 7.209, 25.14], [2.783, 1.964, 23.326], [6.817, 9.042, 19.226], [8.033, 8.963, 23.327], [2.746, 3.746, 18.769], [2.457, 3.712, 25.141], [1.67, 9.299, 17.458], [9.147, 0.213, 23.614], [4.083, 0.259, 21.454], [5.091, 2.031, 20.975], [6.781, 1.512, 20.018], [3.896, 0.213, 23.614], [5.265, 0.217, 25.088], [0.062, 5.467, 23.133], [8.033, 1.964, 23.325], [5.265, 7.216, 25.09], [0.006, 9.139, 20.992], [0.062, 8.966, 23.131], [4.174, 5.16, 19.179], [5.067, 5.262, 14.926], [6.562, 5.462, 24.717], [5.312, 8.966, 23.132], [4.029, 7.178, 16.989], [1.647, 5.652, 18.948], [7.707, 3.712, 25.14], [0.006, 1.935, 21.03], [6.512, 1.162, 13.569], [4.824, 3.268, 12.796], [6.51, 4.856, 13.253], [9.786, 4.892, 15.702], [2.384, 10.397, 15.528], [3.652, 9.005, 14.427], [9.837, 7.045, 17.661], [3.972, 3.732, 21.488], [3.1, 9.544, 12.311], [3.16, 6.708, 14.857], [5.613, 5.43, 17.374], [1.232, 3.359, 17.361], [5.983, 7.512, 9.42], [8.25, 7.295, 19.158], [0.317, 5.353, 20.836], [8.984, 7.216, 15.604], [1.381, 3.233, 20.246], [9.058, -0.059, 17.162], [2.604, 1.943, 14.593], [0.622, 3.177, 14.881], [1.564, 6.557, 16.485], [8.083, 6.506, 13.583], [3.937, 8.691, 19.037], [0.494, 0.576, 18.148], [7.815, 2.785, 12.743], [9.313, 1.878, 19.323], [4.184, 7.13, 21.477], [8.199, 0.413, 14.665], [5.45, 9.018, 17.388], [1.699, 8.11, 20.363]]}, "notes_on_the_results": {"known_limit": "Where our DFT code holds a lanthanide's 4f shell in the core, it uses pslibrary's PAW files with an added f projector. That projector was set by agreement with VASP, so a repeat in VASP isn't wholly independent. "}, "run_times": ["melt and quench of 2 cells with the learned potential PET-MAD, 64 runs (174 atoms): 2,109 to 6,602 s each on 4 vCPUs (AMD EPYC, Intel Xeon).", "r²SCAN relaxation in our DFT code, 126 runs (174 atoms): 210 to 1,578 s each on 16 vCPUs (AMD EPYC, Intel Xeon).", "HSE06 single point in our DFT code, 4 runs (174 atoms): 785 to 1,140 s each on 16 vCPUs (AMD EPYC, Intel Xeon)."]}